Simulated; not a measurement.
{"formula": "LiPb2YSe4", "space_group": "P2/m", "property": "relaxed structure and formation energy", "method": {"name": "r²SCAN+rVV10", "program": "dft"}, "notes": ["A learned potential took the relaxation's first steps, and DFT finished it. No distortion of lower symmetry was looked for, except any that an order of spins or orbitals brings, so the crystal may be unstable against one.", "The values with spin–orbit coupling rest on a further run, with no atom moved. All the others leave it out. In our tests on four compounds of Pb, formation energies lay 0.12 eV per atom below measured enthalpies on average without the coupling, and 0.03 below with it.", "The hull is built from a list of measured and predicted phases of these elements, in the same method. Most of those were relaxed by a learned potential and then loosely by DFT, which in a few left the potential's cell as it was.", "In our tests the cohesive energies of 22 transition metals missed by 0.4 eV per atom on average, and a compound carries its elements' errors in proportion.", "Without spin–orbit coupling, which lowers free atoms of Tl, Pb, Bi and Po, the cohesive energy is too high.", "A label such as Pb1 counts that element's sites, in the structure's order.", "The formation energy is relative to bcc Li, fcc Pb, hcp Y (ferromagnetic in r²SCAN+rVV10, unlike the real metal; the moments lower that metal by about 40 meV per Y atom) and trigonal Se.", "Our list of phases has no other structure of this formula, so none was compared.", "Without spin–orbit coupling, the gap in r²SCAN+rVV10 of a compound of Pb, Bi or Po can be far wider than the real one, as it is in PbTe and Bi₂Te₃.", "With spin–orbit coupling a gap in r²SCAN+rVV10 is usually too narrow, so it needn't be nearer the real one than the gap without."], "values": {"formation_energy_eV_per_atom": -1.263, "energy_above_hull_meV_per_atom": 53, "cohesive_energy_eV_per_atom": 4.14, "band_gap_eV": 1.28, "gap_is_direct": false, "least_direct_gap_eV": 1.33, "density_g_per_cm3": 6.6, "volume_Å3_per_atom": 25.99, "magnetic_order": "none", "formation_energy_with_spin_orbit_eV_per_atom": -1.205, "band_gap_with_spin_orbit_eV": 0.92, "least_direct_gap_with_spin_orbit_eV": 0.94, "dimensions_of_bonding": 3, "is_polar": false, "nearest_neighbours_Å": {"Li–Se": 2.83, "Y–Se": 2.84, "Pb–Se": 3.05}, "neighbours": {"Li": "6 Se (2 at 2.83 and 4 at 2.89 Å) [LiSe₆ octahedron]", "Pb1": "6 Se (2 at 3.05 and 4 at 3.07 Å) [PbSe₆ octahedron, angles 85 to 95°]", "Pb2": "6 Se at 3.06 Å [PbSe₆ octahedron, angles 85 to 95°]", "Y": "6 Se (2 at 2.84 and 4 at 2.88 Å) [YSe₆ octahedron]", "Se1": "1 Li at 2.83 Å, 2 Y at 2.88 Å and 3 Pb (1 at 3.06 and 2 at 3.07 Å)", "Se2": "1 Y at 2.84 Å, 2 Li at 2.89 Å and 3 Pb (1 at 3.05 and 2 at 3.06 Å)"}, "lowest_mixture_of_other_formulas": [{"formula": "PbSe", "space_group": "Fm-3m", "share_of_atoms": 0.5, "formation_energy_eV_per_atom": -0.669, "structure_is_from": "the Materials Project"}, {"formula": "LiYSe2", "space_group": "R-3m", "share_of_atoms": 0.5, "formation_energy_eV_per_atom": -1.964, "structure_is_from": "the Materials Project"}], "energy_above_that_mixture_meV_per_atom": 53}, "structure": {"cell": {"a": 7.148, "b": 4.18, "c": 7.343, "beta": 108.61}, "sites": [["Li", "1a", 0, 0, 0], ["Pb", "1f", 0, 0.5, 0.5], ["Pb", "1g", 0.5, 0, 0.5], ["Y", "1e", 0.5, 0.5, 0], ["Se", "2m", 0.2557, 0, 0.7744], ["Se", "2n", 0.2445, 0.5, 0.2273]], "relaxed_in": "r²SCAN+rVV10", "before_relaxation": {"source": "a calculated one from the Alexandria database", "space_group": "P2/m", "cell": {"a": 7.224, "b": 4.222, "c": 7.394, "beta": 108.62}, "sites": [["Li", "1a", 0, 0, 0], ["Pb", "1f", 0, 0.5, 0.5], ["Pb", "1g", 0.5, 0, 0.5], ["Y", "1e", 0.5, 0.5, 0], ["Se", "2m", 0.2561, 0, 0.7753], ["Se", "2n", 0.2445, 0.5, 0.2264]]}}, "notes_on_the_results": {"notes": ["Through its 6 Se, Li shares edges with 2 Li, 6 Pb and 4 Y, and corners with 6 Pb. Through its 6 Se, Pb1 shares edges with 4 Li, 6 Pb and 2 Y, and corners with 6 Y. Through its 6 Se, Pb2 shares edges with 2 Li, 6 Pb and 4 Y, and corners with 6 Li. Through its 6 Se, Y shares edges with 4 Li, 6 Pb and 2 Y, and corners with 6 Pb.", "No moments survive from a start with parallel spins.", "The band gap is indirect, from the zone-boundary point k = (0, 0, 0.5) to the zone-boundary point k = (0.5, 0, 0). The least direct gap lies at the zone-boundary point k = (0, 0, 0.5). Here k is in the reciprocal axes of the conventional cell."], "on_the_method": {"known_error": "On compounds with a large volume per atom in our tests, it missed measured formation enthalpies by 0.06 eV per atom and volumes by 1.7% on average. Its competing phases and elements may have used any of our builds. Put on one zero, their energies agreed within 0.13 meV per atom in nine of ten, but about one magnetic run in fifty ended in another state."}}, "run_times": {"relaxation_and_ground_state": ["The learned potential PET-MAD, first guess at the structure, which DFT may not use (8 atoms): 17 s on 4 vCPUs (AMD EPYC).", "r²SCAN+rVV10 single point, 3 runs (8 atoms): from 10 s (32 k-points) to 19 s (200 k-points) on 4 vCPUs (Intel Xeon), summing to 46 s.", "r²SCAN+rVV10 relaxation (8 atoms, 48 k-points, 5 steps): 22 s on 4 vCPUs (Intel Xeon).", "r²SCAN+rVV10 single point with band energies (8 atoms, 50 k-points, bands at 114 k-points): 9 s on 16 vCPUs (Intel Xeon).", "r²SCAN+rVV10 single point with band energies (8 atoms, 50 k-points, bands at 33 k-points): 12 s on 4 vCPUs (Intel Xeon).", "r²SCAN+rVV10+SOC single point with band energies, 2 runs (8 atoms, 32 k-points): 8 s (bands at 12 k-points) and 11 s (with a search for the band edges over many further k-points) on 16 vCPUs (Intel Xeon).", "Together these used 14 vCPU-minutes."]}}